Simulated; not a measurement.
{"material": "amorphous Si₇₈B₂₂ oxynitride with 36% N", "nominal_atomic_percent": {"B": 8.46, "N": 22.16, "O": 39.4, "Si": 29.98}, "how_its_cells_were_made": "The learned potential PET-MAD-S 1.6 cooled 6 melts of about 102 atoms (starting temperature 3900 to 4400 K) at 110 to 120 K/ps, with its pressure corrected to DFT's, to 45% of their starting temperature, and then to 300 K in a few ps. VASP, in r²SCAN+rVV10 without spin, then relaxed each glass's atoms and volume at 0 K. Springs kept the hot anions from pairing. So fast a quench leaves more disorder than a real glass has, and the composition may really crystallise or unmix.", "caution": "Some of these results are doubtful; see the notes after them.", "cell": "Number 6 of 6. One cell's values scatter about the glass's.", "atoms_in_the_cell": {"B": 8, "N": 22, "O": 39, "Si": 30}, "structure": {"method": "A learned potential's quench, last relaxed in r²SCAN+rVV10 by our DFT code.", "cubic_cell_side_angstrom": 10.71, "positions_angstrom": {"B": [[2.61, 9.68, 6.9], [4.41, 6.21, 9.93], [8.72, 2.6, 9.92], [8.98, 8.39, 1.09], [0.53, 9.76, 5.93], [1.75, 9.24, 3.82], [1.44, 2.22, 1.08], [4.94, 8.29, 9.14]], "N": [[7.09, 6.49, 2.9], [9.08, 3.91, 2.55], [5.9, 9.12, 9.31], [9.06, 0.81, 2.64], [8.57, 8.81, 2.39], [4.69, 1.04, 2.78], [10.45, 4.56, 7.32], [8.68, 2.69, 0.5], [3.93, 7.28, 9.09], [5.78, 4.76, 4.89], [10.02, 10.38, 8.6], [3.55, 8.8, 6.91], [10.45, 7.12, 9.13], [8.56, 8.89, 10.5], [8.74, 2.89, 8.62], [1.44, 10.44, 6.9], [5.25, 5.22, 1.98], [6.74, 10.52, 1.08], [9.81, 9.73, 6.03], [8.59, 4.44, 5.16], [2.24, 1.05, 1.37], [6.79, 2.89, 6.67]], "O": [[0.51, 4.33, 4.14], [6.24, 3.57, 9.23], [1.61, 8.28, 2.88], [3.66, 3.21, 8.98], [3.53, 7.17, 1.56], [9.64, 6.43, 3.62], [2.95, 4.48, 5.12], [9.79, 1.69, 6.61], [3.5, 5.21, 10.64], [7.71, 5.39, 0.53], [7.96, 7.99, 4.98], [6.85, 10.48, 3.77], [2.47, 10.4, 3.71], [2.08, 0.22, 9.48], [2.57, 4.72, 2.49], [4.37, 6.56, 4.18], [9.75, 7.28, 1.1], [7.56, 0.32, 7.1], [6.39, 7.87, 0.94], [0.71, 2.08, 8.45], [6.8, 2.42, 4.04], [1.6, 5.0, 9.0], [2.38, 2.37, 3.72], [1.69, 6.82, 7.25], [4.13, 10.23, 0.52], [1.34, 6.58, 0.69], [5.07, 1.89, 0.15], [8.4, 8.43, 7.75], [1.83, 9.1, 0.46], [5.36, 0.87, 5.58], [0.32, 2.47, 1.75], [10.16, 4.91, 0.09], [1.08, 8.97, 4.98], [7.8, 5.21, 7.61], [1.86, 3.15, 0.18], [4.15, 6.04, 6.83], [5.65, 6.08, 10.27], [9.71, 6.78, 6.38], [5.33, 1.3, 8.24]], "Si": [[2.06, 3.96, 3.86], [7.87, 10.41, 2.47], [2.57, 4.05, 9.82], [8.86, 4.4, 0.95], [7.02, 3.62, 5.12], [8.94, 8.24, 6.22], [5.22, 0.58, 1.15], [9.67, 4.81, 3.83], [6.24, 1.27, 6.88], [3.66, 5.55, 1.65], [7.3, 3.72, 8.04], [2.95, 1.05, 2.95], [5.06, 2.44, 9.35], [3.26, 7.25, 7.46], [2.06, 7.83, 1.42], [9.18, 0.22, 7.1], [0.87, 0.41, 8.43], [0.61, 5.93, 8.07], [10.59, 6.47, 0.01], [5.73, 5.82, 3.52], [4.26, 5.41, 5.35], [9.45, 2.24, 2.06], [5.9, 1.03, 4.03], [8.34, 7.46, 3.46], [2.57, 10.52, 0.27], [9.07, 5.28, 6.56], [10.23, 2.87, 7.68], [6.44, 6.24, 1.13], [6.82, 9.13, 0.01], [9.42, 8.67, 9.03]]}}, "density": {"method": "The volume that VASP's r²SCAN+rVV10 gave after the learned potential's quench.", "known_error": "It was 4% from the measured density (root mean square) in 45 oxide glasses and dense films.", "g_per_cm3": 2.52}, "thermal_conductivity": {"method": "Calculated by the harmonic theory of Allen and Feldman, in r²SCAN+rVV10 without spin, by our plane-wave PAW DFT code. That relaxed the cell's atoms again at its volume, to 0.003 eV/Å, and found its force constants by perturbation theory, at 500 eV and Γ. They were interpolated to 4×4×4 wavevectors, with the long-ranged forces of the Born charges. A mode's diffusivity sums its couplings to the others by the heat flux, and we gave that sum's delta function a Gaussian's standard deviation of 1.7 meV, which is four spacings of the lower half of the modes. The modes have Bose–Einstein statistics, and the structure is frozen at every temperature. Anharmonicity, the long free paths of sound waves, any electrons' heat and a film's interfaces are left out.", "known_error": "It usually reads low, and it failed its check on films. For about 55 bulk oxide glasses at room temperature, it gave a median 0.8 of the measured value, and 0.65 to 1.1 for eight in ten. About a quarter of those were measured as diffusivities, which we multiplied by our own heat capacities. For 19 oxide and nitride films the median was 0.8 too, but that range was 0.5 to 1.6, and it predicted the changes between one laboratory's films no better than assuming none. In–Zn and In–Ga–Zn oxides read 0.45 to 0.75, and no oxide of Hf or Zr could be checked. Other temperatures are nearly unchecked, and the cold values can be much lower still, as Si₃N₄'s was at 100 K.", "at_300_k_w_per_m_k": 0.983, "along_x_y_and_z_at_300_k_w_per_m_k": [0.981, 0.98, 0.989], "by_temperature_w_per_m_k": {"100 K": 0.418, "150 K": 0.627, "200 K": 0.781, "250 K": 0.896, "300 K": 0.983, "400 K": 1.1, "500 K": 1.18, "600 K": 1.23}}, "dielectric_response": {"method": "Perturbation theory in r²SCAN+rVV10 by our DFT code, on a shifted 2×2×2 mesh, with the ions' part from the harmonic modes at Γ. One soft mode can dominate that part in a cell.", "known_error": "These weren't themselves checked against measurements. In 356 oxide cells both constants were a median 2% above those of a method in VASP, whose static constant erred by about 25% against measured oxides. That one was 1.6 to 1.8 times too high for five of nine films with much La or Zr, and only 0.4 to 0.6 of the four highest measured constants, those of Nb₂O₅, SrTa₂O₆, LaLuO₃ and a bismuth borate.", "electronic_dielectric_constant": 2.79, "static_dielectric_constant": 5.22, "mean_born_charges_e": {"B": 1.97, "N": -2.04, "O": -1.76, "Si": 3.26}}, "notes_on_the_results": {"caution": ["In this cell, as last relaxed in r²SCAN+rVV10 by our DFT code, boron has only two neighbours within 2 Å at 3 of 8 sites. The learned potential's fast quench often leaves such atoms, which a real glass needn't have. In r²SCAN+rVV10, cells with them typically have a harmonic mode at 1,800 to 2,100 cm⁻¹, which cells without them lack."]}, "run_times": ["r²SCAN+rVV10 relaxation, perturbation theory with a field and Allen–Feldman sums in our DFT code (99 atoms): 336 s on 16 vCPUs (AMD EPYC)."]}